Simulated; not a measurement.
{"formula": "MoTe2", "space_group": "P6_3/mmc", "property": "a dopant's or impurity's charge states, levels and formation energy", "of": {"defect": "Fe on Mo's site"}, "series": ["Guests on Mo's site in MoTe2 (P6_3/mmc)", "Fe on Mo's site in different crystals"], "results": {"r²SCAN+rVV10": {"method": {"name": "r²SCAN+rVV10 supercell at one k-point, searched from several starting structures in PBEsol, corrected for its size, and set against HSE06's band edges, with the energies of the states that are stable or nearly so from a larger supercell of 114 atoms at four k-points", "program": "VASP 6.6.1 for the supercells and the alignment of the band edges, and our DFT code for the host's permittivities, gap in HSE06 and competing phases, with our own scripts for the search, the relaxations and the size correction", "known_error": "As it's run here, against 45 measured levels of 3d metals on a site (19 in Si or Ge), this method was 0.21 eV off on average, or 17% of the gap (101% at worst), and mostly too high, where guessing mid-gap is 24% off. Any that it didn't find in the gap (8) count as at its edge. That missed our pass mark, since it often mistook the change from one guest to another. As it's run here, 30 levels of 3d metals were 0.19 eV from measured ones on average, or 22% of their mean depth, and mostly too high. Any that it didn't find in the gap (1) count as at its edge. The tests of the method as it's run here weren't blind: the calculation, and our rules for which values count, were refined after results on those cases had been seen, though nothing was fitted to them. With earlier builds and no larger supercell, a blind test passed our mark on 28 levels of Ti to Cu, nearly all in tetrahedral semiconductors, whose depths were 0.18 eV from measured ones on average (21% of the mean depth), though both in gaps of over 3.5 eV were 0.8 eV too high. Formation energies were checked only for 8 interstitial 3d metals in Si, and were 0.43 eV (16%) from measured ones on average, and mostly too low.", "formation_energies": "They are VASP's, all raised by 0.02 eV, which is our DFT code's difference from it on single points at a charge of 0, each with its own elements. That is because VASP's PAW files here are lighter."}, "values": {"host_band_gap_in_HSE06_eV": 1.19, "stable_charges": [1, 0, -1], "further_charges_may_be_stable": true, "transition_levels": [{"charges": "+1/0", "above_valence_band_eV": 0.43, "below_conduction_band_eV": 0.76}, {"charges": "0/-1", "above_valence_band_eV": 0.72, "below_conduction_band_eV": 0.47}], "formation_energy_with_fermi_level_at_valence_band_top_eV": {"+2": 0.94, "+1": 0.89, "0": 1.31, "-1": 2.04, "-2": 3.23}, "formation_energy_with_fermi_level_in_mid_gap_eV": 1.31, "growth_for_these_energies": {"favours_the_defect": "most", "chemical_potentials_from_elements_at_0_K_eV": {"Fe": -0.1, "Mo": -0.72}, "in_equilibrium_with": ["solid FeTe₂ from the Materials Project"]}, "unpaired_electrons": {"+1": 1, "0": 2, "-1": 3}, "capture_of_a_carrier": {"check_of_the_relaxation_energy": {"method": "r²SCAN+rVV10 in VASP, on its own structures, corrected for each cell's size", "in_the_first_supercell_at_one_k_point_eV": 0.04, "in_114_atoms_with_four_k_points_eV": 0.07}, "charge_before": -1, "captures": "hole", "zero_phonon_line_eV": 0.72, "relaxation_energy_eV": 0.04, "mean_phonon_energy_meV": null, "huang_rhys_factor": null, "classical_barrier_to_nonradiative_capture_eV": null, "emission_peak_if_radiative_eV": 0.69, "emission_width_at_300_K_eV": 0.1}}, "bader_charges": {"method": "Bader's partition of r²SCAN+rVV10's density in our DFT code, on VASP's structures and spins, in units of e. They are usually much smaller than formal charges.", "by_the_cell's_charge": {"+1": {"guest": 0.41, "atom_that_it_replaces": 0.68, "nearest_neighbours": [{"element": "Te", "count": 6, "mean_charge": -0.24, "in_the_perfect_crystal": -0.34}]}, "0": {"guest": 0.43, "atom_that_it_replaces": 0.68, "nearest_neighbours": [{"element": "Te", "count": 6, "mean_charge": -0.28, "in_the_perfect_crystal": -0.34}]}, "−1": {"guest": 0.45, "atom_that_it_replaces": 0.68, "nearest_neighbours": [{"element": "Te", "count": 6, "mean_charge": -0.32, "in_the_perfect_crystal": -0.34}]}}}, "second_code": {"method": "Our DFT code repeated the stable states in r²SCAN+rVV10 as single points on VASP's structures and spins, with its own PAW files and its own energies of the elements. It then searched each for a lower electronic state, with the spin free and the atoms held. The structures, the band edges, any change in a larger supercell and any hydrogen-like estimate are taken from the first calculation, so those aren't checked.", "levels_above_valence_band": {"(+1/0)": {"VASP_eV": 0.43, "dft_eV": 0.43, "difference_as_percent_of_the_gap": 0.2}, "(0/−1)": {"VASP_eV": 0.72, "dft_eV": 0.73, "difference_as_percent_of_the_gap": 0.8}}, "formation_energy_from_the_elements_in_mid_gap": {"VASP_eV": 1.91, "dft_eV": 1.93, "difference_as_percent": 1.0}, "search_by_charge": {"+1": "It found no state more than 0.05 eV lower.", "0": "It found no state more than 0.05 eV lower.", "−1": "It found no state more than 0.05 eV lower."}}}, "HSE06": {"method": {"name": "HSE06 supercell at one k-point, with the atoms relaxed from where r²SCAN+rVV10 left them after a search in PBEsol, and corrected for its size, with r²SCAN+rVV10's changes of energy in a larger supercell of 114 atoms at four k-points", "program": "Our DFT code, after the semilocal runs in VASP 6.6.1, with our own scripts for the search, the relaxations and the size correction", "known_error": "As it's run here, against 45 measured levels of 3d metals on a site (19 in Si or Ge), this method was 0.18 eV off on average, or 16% of the gap (101% at worst), where guessing mid-gap is 24% off. Any that it didn't find in the gap (7) count as at its edge. That missed our pass mark, since it often mistook the change from one guest to another. As it's run here, 30 levels of 3d metals were 0.18 eV from measured ones on average, or 21% of their mean depth. Any that it didn't find in the gap (5) count as at its edge. The tests of the method as it's run here weren't blind: the calculation, and our rules for which values count, were refined after results on those cases had been seen, though nothing was fitted to them."}, "values": {"host_band_gap_eV": 1.21, "stable_charges": null, "transition_levels": [{"charges": "+2/+1", "above_valence_band_eV": null, "below_conduction_band_eV": null}, {"charges": "+1/0", "above_valence_band_eV": null, "below_conduction_band_eV": null}, {"charges": "0/-1", "above_valence_band_eV": null, "below_conduction_band_eV": null}, {"charges": "-1/-2", "above_valence_band_eV": null, "below_conduction_band_eV": null}]}}, "DD-RSH-CAM": {"method": {"name": "DD-RSH-CAM supercell at one k-point, with the atoms relaxed from where r²SCAN+rVV10 left them after a search in PBEsol, and corrected for its size, with r²SCAN+rVV10's changes of energy in a larger supercell of 114 atoms at four k-points", "program": "Our DFT code, after the semilocal runs in VASP 6.6.1, with our own scripts for the search, the relaxations and the size correction", "known_error": "As it's run here, against 42 measured levels of 3d metals on a site (19 in Si or Ge), this method was 0.23 eV off on average, or 19% of the gap (89% at worst), where guessing mid-gap is 24% off. Any that it didn't find in the gap (7) count as at its edge. That missed our pass mark, since it often mistook the change from one guest to another. It gave no value for 3 more. As it's run here, 27 levels of 3d metals were 0.44 eV from measured ones on average, or 51% of their mean depth. We count that as a miss. Any that it didn't find in the gap (7) count as at its edge. It gave no value for 3 more, which may be the harder ones. The tests of the method as it's run here weren't blind: the calculation, and our rules for which values count, were refined after results on those cases had been seen, though nothing was fitted to them."}, "values": {"host_band_gap_eV": 1.14, "stable_charges": null, "transition_levels": [{"charges": "+2/+1", "above_valence_band_eV": null, "below_conduction_band_eV": null}, {"charges": "+1/0", "above_valence_band_eV": null, "below_conduction_band_eV": null}, {"charges": "0/-1", "above_valence_band_eV": null, "below_conduction_band_eV": null}, {"charges": "-1/-2", "above_valence_band_eV": null, "below_conduction_band_eV": null}]}}}, "agreement": "This defect has settled charges or levels only in r²SCAN+rVV10, so no other functional confirms them.", "formation_energy_from_the_elements_in_mid_gap": {"about": "The guest comes from its element at 0 K, and any atom that it replaces returns to its own, so no compound limits their chemical potentials. The Fermi level is in the middle of HSE06's gap, and each method has its own lowest charge there. The elements have r²SCAN's structures and magnetic orders in each method, but for weak moments and moves worth under 0.05 eV, and any change that r²SCAN found in a larger supercell is added in each. Unless it's noted otherwise, the r²SCAN and rev-vdW-DF2 values are VASP's, shifted by our DFT code's difference from it on single points in r²SCAN. The HSE06 value comes from the same code and supercells as its levels, with no dispersion forces. The rev-vdW-DF2 value comes from single points in VASP on r²SCAN's structures and spins, at each charge within 0.5 eV of the lowest in r²SCAN. HSE06's and rev-vdW-DF2's formation energies haven't been checked against measurements.", "r²SCAN+rVV10": {"program": "VASP, shifted towards our DFT code", "charge": 0, "energy_eV": 1.93}, "HSE06": {"no_value": "It isn't settled in this method."}, "rev-vdW-DF2": {"program": "VASP, shifted towards our DFT code", "charge": 0, "energy_eV": 1.55}, "agreement": {"on_the_sign": "they agree", "spread_eV": 0.38, "spread_as_percent_of_the_mean_size": 22}}, "explaining_quantities": {"about": "These are for the first supercell, and the charges that came out stable, except those whose energy is only an estimate. Each functional relaxes from the last one's structure, and stops once it's predicted to gain under 8 meV more (16 in r²SCAN, after its first step), so distances may be a few hundredths of an Å off its own minimum, or still the last one's. One k-point can split bonds that should be equal, by as much as 6% for a soft centre in a narrow gap, and so a splitting of that size doesn't show a real distortion. A guest's move off its site may be false too. Orbitals are Kohn–Sham ones at the supercell's one k-point, which misses the band edges, and count from that functional's own valence-band top with no correction for the cell's charge, so they aren't transition levels. The nearest atoms needn't all be bonded.", "host_band_edges_on_r²SCAN+rVV10's_structure_with_the_mean_potentials_aligned": {"r²SCAN+rVV10": {"valence_band_top_eV": 0.0, "conduction_band_bottom_eV": 0.86}, "HSE06": {"valence_band_top_eV": -0.25, "conduction_band_bottom_eV": 0.94}}, "host_static_permittivity_in_r²SCAN_principal_values": [8.9, 20.4, 20.4], "r²SCAN+rVV10": {"moments_and_shares": "within VASP's atomic spheres", "nearest_atoms_of_the_replaced_atom_Å": {"Te": [2.71, 2.71, 2.72, 2.72, 2.72, 2.72]}, "by_charge": {"+1": {"nearest_atoms_Å": {"Te": [2.59, 2.59, 2.63, 2.63, 2.64, 2.64]}, "guest_off_its_site_Å": 0.14, "largest_move_of_a_host_atom_Å": 0.16, "the_cell's_moment_μB": 1, "moment_on_the_guest_μB": 2.16, "highest_filled_orbital": {"eV": -0.13, "percent_on_the_guest": 3}, "lowest_empty_orbital": {"eV": 0.29, "percent_on_the_guest": 6}}, "0": {"nearest_atoms_Å": {"Te": [2.6, 2.6, 2.61, 2.61, 2.64, 2.64]}, "guest_off_its_site_Å": 0.14, "largest_move_of_a_host_atom_Å": 0.19, "the_cell's_moment_μB": 2, "moment_on_the_guest_μB": 2.19, "highest_filled_orbital": {"eV": 0.26, "percent_on_the_guest": 6}, "lowest_empty_orbital": {"eV": 0.6, "percent_on_the_guest": 8}}, "-1": {"no_atom_moved_in_this_functional": true, "nearest_atoms_Å": {"Te": [2.61, 2.61, 2.61, 2.61, 2.61, 2.61]}, "guest_off_its_site_Å": 0.03, "largest_move_of_a_host_atom_Å": 0.15, "the_cell's_moment_μB": 3, "moment_on_the_guest_μB": 2.32, "highest_filled_orbital": {"eV": 0.58, "percent_on_the_guest": 7}, "lowest_empty_orbital": {"eV": 0.99, "percent_on_the_guest": 24}}}}, "HSE06": {"moments_and_shares": "Hirshfeld's and Voronoi's, in our DFT code", "nearest_atoms_of_the_replaced_atom_Å": {"Te": [2.7, 2.7, 2.71, 2.71, 2.71, 2.71]}, "by_charge": {"+2": {"is_settled": false, "nearest_atoms_Å": {"Te": [2.65, 2.65, 2.66, 2.67, 2.67, 2.67]}, "guest_off_its_site_Å": 0.05, "largest_move_of_a_host_atom_Å": 0.11, "the_cell's_moment_μB": 0, "moment_on_the_guest_μB": 2.99, "highest_filled_orbital": {"eV": -0.16, "percent_on_the_guest": 0}, "lowest_empty_orbital": {"eV": 0.23, "percent_on_the_guest": 3}}, "+1": {"is_settled": false, "nearest_atoms_Å": {"Te": [2.64, 2.64, 2.66, 2.67, 2.67, 2.67]}, "guest_off_its_site_Å": 0.15, "largest_move_of_a_host_atom_Å": 0.15, "the_cell's_moment_μB": 1, "moment_on_the_guest_μB": 2.99, "highest_filled_orbital": {"eV": -0.17, "percent_on_the_guest": 1}, "lowest_empty_orbital": {"eV": 0.55, "percent_on_the_guest": 11}}, "0": {"is_settled": false, "nearest_atoms_Å": {"Te": [2.65, 2.65, 2.65, 2.65, 2.66, 2.66]}, "guest_off_its_site_Å": 0.1, "largest_move_of_a_host_atom_Å": 0.15, "the_cell's_moment_μB": 2, "moment_on_the_guest_μB": 2.78, "highest_filled_orbital": {"eV": 0.0, "percent_on_the_guest": 4}, "lowest_empty_orbital": {"eV": 0.96, "percent_on_the_guest": 4}}, "-1": {"is_settled": false, "nearest_atoms_Å": {"Te": [2.63, 2.63, 2.65, 2.65, 2.67, 2.67]}, "guest_off_its_site_Å": 0.01, "largest_move_of_a_host_atom_Å": 0.2, "the_cell's_moment_μB": 3, "moment_on_the_guest_μB": 2.82, "highest_filled_orbital": {"eV": 0.47, "percent_on_the_guest": 3}, "lowest_empty_orbital": {"eV": 1.17, "percent_on_the_guest": 12}}, "-2": {"is_settled": false, "nearest_atoms_Å": {"Te": [2.62, 2.62, 2.7, 2.7, 2.74, 2.74]}, "guest_off_its_site_Å": 0.01, "largest_move_of_a_host_atom_Å": 0.17, "the_cell's_moment_μB": 4, "moment_on_the_guest_μB": 3.22, "highest_filled_orbital": {"eV": 0.69, "percent_on_the_guest": 8}, "lowest_empty_orbital": {"eV": 1.27, "percent_on_the_guest": 7}}}}, "DD-RSH-CAM": {"moments_and_shares": "Hirshfeld's and Voronoi's, in our DFT code", "nearest_atoms_of_the_replaced_atom_Å": {"Te": [2.7, 2.7, 2.71, 2.71, 2.71, 2.71]}, "by_charge": {"+2": {"is_settled": false, "nearest_atoms_Å": {"Te": [2.7, 2.7, 2.72, 2.73, 2.73, 2.73]}, "guest_off_its_site_Å": 0.06, "largest_move_of_a_host_atom_Å": 0.13, "the_cell's_moment_μB": 0, "moment_on_the_guest_μB": 3.66, "highest_filled_orbital": {"eV": -0.14, "percent_on_the_guest": 1}, "lowest_empty_orbital": {"eV": 0.15, "percent_on_the_guest": 5}}, "+1": {"is_settled": false, "nearest_atoms_Å": {"Te": [2.69, 2.69, 2.72, 2.72, 2.72, 2.73]}, "guest_off_its_site_Å": 0.13, "largest_move_of_a_host_atom_Å": 0.16, "the_cell's_moment_μB": 1, "moment_on_the_guest_μB": 3.67, "highest_filled_orbital": {"eV": -0.16, "percent_on_the_guest": 1}, "lowest_empty_orbital": {"eV": 0.27, "percent_on_the_guest": 6}}, "0": {"is_settled": false, "nearest_atoms_Å": {"Te": [2.72, 2.72, 2.73, 2.73, 2.73, 2.73]}, "guest_off_its_site_Å": 0.12, "largest_move_of_a_host_atom_Å": 0.15, "the_cell's_moment_μB": 2, "moment_on_the_guest_μB": 3.78, "highest_filled_orbital": {"eV": 0.09, "percent_on_the_guest": 5}, "lowest_empty_orbital": {"eV": 0.68, "percent_on_the_guest": 5}}, "-1": {"is_settled": false, "nearest_atoms_Å": {"Te": [2.7, 2.7, 2.73, 2.73, 2.76, 2.76]}, "guest_off_its_site_Å": 0.08, "largest_move_of_a_host_atom_Å": 0.19, "the_cell's_moment_μB": 3, "moment_on_the_guest_μB": 3.8, "highest_filled_orbital": {"eV": 0.31, "percent_on_the_guest": 5}, "lowest_empty_orbital": {"eV": 0.8, "percent_on_the_guest": 5}}, "-2": {"is_settled": false, "nearest_atoms_Å": {"Te": [2.68, 2.68, 2.72, 2.73, 2.75, 2.75]}, "guest_off_its_site_Å": 0.03, "largest_move_of_a_host_atom_Å": 0.19, "the_cell's_moment_μB": 4, "moment_on_the_guest_μB": 3.79, "highest_filled_orbital": {"eV": 0.64, "percent_on_the_guest": 2}, "lowest_empty_orbital": {"eV": 0.99, "percent_on_the_guest": 5}}}}}, "structure": {"host": {"relaxed_in": "r²SCAN+rVV10", "relaxed_by": "our DFT code", "cell": {"a": 3.542, "c": 14.181}, "sites": [["Mo", "2c", "1/3", "2/3", 0.25], ["Te", "4f", "1/3", "2/3", 0.6235]], "starting_structure": "a measured one from the Crystallography Open Database"}, "defect_in_r²SCAN+rVV10": {"supercell_vectors_Å": [[10.627, 0.0, 0.0], [5.313, 9.203, 0.0], [0.0, 0.0, 14.181]], "the_16_nearest_atoms_from_the_guest_by_charge_Å": {"+1": [["Te", -0.02, 1.91, -1.75], ["Te", -0.02, 1.91, 1.75], ["Te", -1.68, -1.13, 1.67], ["Te", -1.69, -1.13, -1.67], ["Te", 1.68, -1.15, -1.67], ["Te", 1.68, -1.15, 1.67], ["Mo", 1.76, 2.96, 0.0], ["Mo", -1.79, 2.98, 0.0], ["Mo", 3.58, -0.14, 0.0], ["Mo", -3.6, -0.11, 0.0], ["Mo", -1.75, -3.32, 0.0], ["Mo", 1.73, -3.33, 0.0], ["Te", 3.53, 1.9, 1.79], ["Te", 3.53, 1.9, -1.79], ["Te", -3.54, 1.92, 1.8], ["Te", -3.54, 1.92, -1.8]], "0": [["Te", 1.62, -1.1, 1.71], ["Te", 1.62, -1.1, -1.71], ["Te", -0.14, 1.96, -1.71], ["Te", -0.14, 1.96, 1.71], ["Te", -1.78, -1.03, 1.64], ["Te", -1.78, -1.03, -1.65], ["Mo", 3.48, -0.11, 0.0], ["Mo", 1.64, 3.08, 0.0], ["Mo", 1.66, -3.23, 0.0], ["Mo", -1.97, 3.06, 0.0], ["Mo", -3.74, -0.01, 0.0], ["Mo", -1.88, -3.23, 0.0], ["Te", 3.4, 1.97, -1.77], ["Te", 3.4, 1.97, 1.77], ["Te", -0.11, -4.18, 1.81], ["Te", -0.11, -4.18, -1.82]], "-1": [["Te", 1.71, -1.02, 1.68], ["Te", -0.03, 1.99, 1.69], ["Te", 1.71, -1.02, -1.68], ["Te", -0.03, 1.99, -1.69], ["Te", -1.75, -1.01, 1.65], ["Te", -1.75, -1.01, -1.66], ["Mo", 1.76, 3.14, 0.0], ["Mo", 3.61, -0.04, 0.0], ["Mo", -1.83, 3.13, 0.0], ["Mo", 1.79, -3.16, 0.0], ["Mo", -1.82, -3.19, 0.0], ["Mo", -3.68, 0.01, 0.0], ["Te", 3.52, 2.04, 1.77], ["Te", 3.52, 2.04, -1.77], ["Te", -3.56, 2.05, 1.79], ["Te", -3.56, 2.05, -1.8]]}}}, "notes": {"on all the methods": ["Charges from +2 to −4 were calculated, in a supercell of 54 atoms whose images lie 10.6 Å apart. There, at one mean-value k-point, away from Γ, VASP relaxed 67 defect structures with PBEsol, and then, with r²SCAN+rVV10, the best at each charge that the defect held. A relaxation stops, often at its first step in the second functional, once it is predicted to gain under 4 meV more in the first or 8 meV in the second (16 after its first step), and that gain is counted. One that runs out of steps may have up to 50 meV left. The size correction (after Kumagai and Oba) uses a static permittivity of 9 to 20 by axis. That correction takes the crystal as uniform, and served for the search's comparisons of sites, structures and spins in PBEsol and r²SCAN+rVV10, and for relaxation energies. For the formation energies and levels it was then replaced, in each functional and supercell, by a like correction for a Gaussian charge in a stack of dielectric slabs, one for each layer, with 0.5 Å of vacuum between them and the same overall permittivities. That includes a dipole across the nearest gap between layers, whose size was matched to the far atoms' potentials. None of the tests against measurements used the slabs. Of the structures in PBEsol, 20 began from random distortions, at charges of +2, +1, 0, −1 and −2. Where PBEsol left other forms near the best there, the lowest few were relaxed in r²SCAN+rVV10 too. That stage found no clearly lower state that is counted.", "Only the nearest neighbours are listed, so longer bonds may be left out.", "Every value leaves out spin–orbit coupling, which in r²SCAN+rVV10 hardly changes the host's gap.", "The host was relaxed with its symmetry kept. On a coarser k-mesh that both codes took, VASP's gap with the supercell's PAW files differs from our DFT code's in HSE06 by −0.004 eV (−0.3%), and in DD-RSH-CAM by +0.008 eV (+0.7%).", "DD-RSH-CAM's share of exact exchange comes from the electronic permittivity in r²SCAN, and wasn't made self-consistent. Fitted to the screening in the random-phase approximation on r²SCAN's bands, its inverse range is 1.32 Å⁻¹.", "The search can still miss a lower structure. In 91 settled defects of a random sample, twelve further random starting structures at each charge that they held lowered the least energy at some Fermi level by over 0.1 eV in 11, in r²SCAN's first supercell. The median of those falls was 0.4 eV (17% of the gap), and the largest 1.9 eV. Counting unstable charges too, 27 of 424 states fell by over 0.1 eV. This record's values include no such further random structures.", "To scale any error here, 0.1 eV is 8.4% of this crystal's gap in HSE06. The tests and other runs of ours that the methods' notes cite mostly used earlier builds of the programs."], "on r²SCAN+rVV10": ["Aligned by the mean electrostatic potential, HSE06's valence-band top lies 0.25 eV below r²SCAN+rVV10's, and its conduction-band bottom 0.08 eV above r²SCAN+rVV10's, whose gap is 0.86 eV with the supercell's settings. Unless it is said below, a deep level stays put while those edges move, so its depth changes by that edge's shift.", "With r²SCAN+rVV10, VASP also relaxed the states that are stable or nearly so in a larger supercell, of 114 atoms whose images lie 15.4 Å apart, and corrected them likewise. That changed their energies by +0.07 eV at +2, +0.14 eV at +1, +0.07 eV at 0, −0.01 eV at −1 and 0.00 eV at −2. In that cell they and the perfect crystal were last relaxed with four k-points in place of one, which by itself changed their energies by up to 0.02 eV. The results include those changes, while the structures and the relaxation that follows a capture are the first cell's. Any other charge takes the change of the nearest one that was repeated. Counting from the valence-band top, the first cell alone gave (+1/0) at 0.49 eV; (0/−1) at 0.81 eV; (−1/−2) at 1.18 eV.", "At a charge of −1, with three unpaired electrons and 63% of the atoms' spin on one Fe, it has 6 Te at 2.61 Å, where Mo had 6 Te at 2.72 Å. At a charge of 0, with two unpaired electrons and 54% of the atoms' spin on one Fe, it has 6 Te at 2.60 to 2.64 Å, where Mo had 6 Te at 2.72 Å. At a charge of +1, with one unpaired electron and 53% of the atoms' spin on one Fe, it has 6 Te at 2.59 to 2.64 Å, where Mo had 6 Te at 2.72 Å.", "At a charge of −1 the defect can capture a hole from the valence-band top, which frees 0.72 eV. The atoms then move, by 2.1 amu^½ Å in mass-weighted distance, and give 0.04 eV to phonons, so the emission peaks at 0.69 eV. They relax too little within the cell for the phonons' energy to be told from noise, but by a classical estimate the band is 0.10 eV wide at half its height at 300 K. As it came, that energy is 16 meV, for a Huang–Rhys factor of 2.2, which is only for information. The two states' parabolas cross 3.4 eV up, which is the classical barrier to capture without light. Any error in HSE06's gap passes into these energies. This isn't the light of a transition within Fe's own d or f shells, which wasn't calculated. With so little relaxation the barrier can't be told from noise either. In our tests of an earlier version of this method in GaN, emission peaks were 0.15 to 0.9 eV too low, or 4 to 26% of its gap.", "Each layer's mean position in its plane was held, since in a supercell one defect can make whole layers slide, as it couldn't in a large crystal. Where Fe has a partly filled d or f shell, its levels are less sure, since r²SCAN misplaces such a shell. At a charge of +2 a state with two unpaired electrons lay lowest in PBEsol, but had some of its charge in a band. So the one that was kept, with no unpaired electrons, may be an excited state, and that charge more stable than it seems.", "The chemical potentials rest on energies at 0 K in r²SCAN+rVV10, by our DFT code, of the elements, the host and any competing phases, each relaxed within its symmetry and searched for lower magnetic states in small cells. Those phases were picked from lists of known and predicted crystals by earlier calculations and learned potentials' estimates, so one may have been missed. Unmeasured cells that seem to be only the host with a little of the guest weren't counted.", "The formation energy depends only on the difference between the two chemical potentials, and other pairs may give the same."], "on HSE06": ["Our DFT code then relaxed the perfect cell and eleven of the defect's structures in HSE06, on the same lattice but without dispersion forces. The perfect cell's atoms moved by up to 0.02 Å, which gained 0.14 eV, and the defect's structures were given the same moves beforehand. The valence-band top and the gap of 1.21 eV are HSE06's by our DFT code for the crystal's own cell, whose atoms were relaxed likewise, but on a k-mesh and with its symmetry kept. That widened the gap by 0.02 eV.", "At each structure's end our DFT code searched for a lower electronic state, with the net spin free. The atoms were held in that search, so it can miss a state that is lower only once they have moved. At a charge of +2 the state that counts is that search's, with opposed moments and no net spin, and lies 1.10 eV below the state with no net spin from which the search began, which is part of its gain on relaxing.", "With r²SCAN+rVV10, VASP also relaxed the states that are stable or nearly so in a larger supercell, of 114 atoms whose images lie 15.4 Å apart, and corrected them likewise. That changed their energies by +0.07 eV at +2, +0.14 eV at +1, +0.07 eV at 0, −0.01 eV at −1 and 0.00 eV at −2. In that cell they and the perfect crystal were last relaxed with four k-points in place of one, which by itself changed their energies by up to 0.02 eV. HSE06 wasn't run in that cell, and its energies at those charges are given the same changes. Any other charge takes the change of the nearest one that was repeated.", "As the Fermi level rises through the gap, the defect's charge seems to go from +2 to +1, then 0, then −1, then −2. (+2/+1) isn't settled, and came out 0.08 eV above the valence-band top and 1.13 eV below the conduction-band bottom. (+1/0) isn't settled, and came out 0.24 eV above the valence-band top and 0.97 eV below the conduction-band bottom. (0/−1) isn't settled, and came out 0.57 eV above the valence-band top and 0.64 eV below the conduction-band bottom. (−1/−2) isn't settled, and came out 0.96 eV above the valence-band top and 0.25 eV below the conduction-band bottom.", "Counting from the valence-band top, the study from r²SCAN+rVV10's energies, in HSE06's gap of 1.19 eV on r²SCAN's structure, has (+1/0) at 0.43 eV; (0/−1) at 0.72 eV.", "At a charge of −2, with four unpaired electrons and 43% of the atoms' spin on one Fe, it has 6 Te at 2.62 to 2.74 Å, where Mo had 6 Te at 2.71 Å. At a charge of −1, with three unpaired electrons and 39% of the atoms' spin on one Fe, it has 6 Te at 2.63 to 2.67 Å, where Mo had 6 Te at 2.71 Å. At a charge of 0, with two unpaired electrons and 41% of the atoms' spin on one Fe, it has 6 Te at 2.65 Å, where Mo had 6 Te at 2.71 Å. At a charge of +1, with one unpaired electron and 46% of the atoms' spin on one Fe, it has 6 Te at 2.64 to 2.67 Å, where Mo had 6 Te at 2.71 Å. At a charge of +2, it has 6 Te at 2.66 Å, where Mo had 6 Te at 2.71 Å.", "The defect's own relaxation in HSE06 gained 1.10 eV at +2, 0.11 eV at +1, 0.11 eV at 0, 0.14 eV at −1 and 0.07 eV at −2.", "The following capture's numbers are only for information, and aren't settled, since its level isn't. At a charge of 0 the defect can capture an electron from the conduction-band bottom, which frees 0.64 eV. The atoms then move, by 2.1 amu^½ Å in mass-weighted distance, and give 0.07 eV to phonons, so the emission peaks at 0.57 eV. They relax too little within the cell for the phonons' energy to be told from noise, but by a classical estimate the band is 0.14 eV wide at half its height at 300 K. As it came, that energy is 16 meV, for a Huang–Rhys factor of 4.5, which is only for information. The two states' parabolas cross 1.1 eV up, which is the classical barrier to capture without light. Any error in HSE06's gap passes into these energies.", "Each layer's mean position in its plane was held, since in a supercell one defect can make whole layers slide, as it couldn't in a large crystal. Where Fe has a partly filled d or f shell, its levels are less sure, since its starting structures and spins come from semilocal functionals, and a hybrid too can misplace such a shell. That near the valence-band top, and at so high a charge, (+2/+1) may not lie in the gap at all, given the error of the correction for the cell's size. That near the conduction-band bottom, and at so high a charge, (−1/−2) may not lie in the gap at all, given the error of the correction for the cell's size."], "on DD-RSH-CAM": ["Our DFT code then relaxed the perfect cell and eleven of the defect's structures in DD-RSH-CAM, on the same lattice but without dispersion forces. The perfect cell's atoms moved by up to 0.02 Å, which gained 0.09 eV, and the defect's structures were given the same moves beforehand. The valence-band top and the gap of 1.14 eV are DD-RSH-CAM's by our DFT code for the crystal's own cell, whose atoms were relaxed likewise, but on a k-mesh and with its symmetry kept. That widened the gap by 0.01 eV. DD-RSH-CAM's share of exact exchange falls from 100% at short range to 6% at long range, which is the inverse of the crystal's electronic permittivity, and is half way between at 0.4 Å. Where a band edge is made of d levels whose shell isn't full, DD-RSH-CAM's gap can be far too wide: by 1 to 3 eV in the monoxides from MnO to NiO (Liu et al., 2020, J. Phys.: Condens. Matter 32, 015502). In our tests it is 0.7 eV too wide in TiO₂, whose shell is empty, and in LiCoO₂, whose cobalt has no moment, it is 6.5 eV where HSE06 gives 4.2.", "At each structure's end our DFT code searched for a lower electronic state, with the net spin free. The atoms were held in that search, so it can miss a state that is lower only once they have moved. At a charge of +2 the state that counts is that search's, with opposed moments and no net spin, and lies 3.12 eV below the state with no net spin from which the search began, which is part of its gain on relaxing. At a charge of 0 the state that counts is that search's, with two unpaired electrons, and lies 0.27 eV below the state with two unpaired electrons from which the search began, which is part of its gain on relaxing. At a charge of −2 it found a state 0.12 eV lower, with a net moment of 4.0 μB, which isn't counted, since the host's atoms take moments in it.", "With r²SCAN+rVV10, VASP also relaxed the states that are stable or nearly so in a larger supercell, of 114 atoms whose images lie 15.4 Å apart, and corrected them likewise. That changed their energies by +0.07 eV at +2, +0.14 eV at +1, +0.07 eV at 0, −0.01 eV at −1 and 0.00 eV at −2. In that cell they and the perfect crystal were last relaxed with four k-points in place of one, which by itself changed their energies by up to 0.02 eV. DD-RSH-CAM wasn't run in that cell, and its energies at those charges are given the same changes. Any other charge takes the change of the nearest one that was repeated.", "As the Fermi level rises through the gap, the defect's charge seems to go from +2 to +1, then 0, then −1, then −2. (+2/+1) isn't settled, and came out 0.06 eV above the valence-band top and 1.08 eV below the conduction-band bottom. (+1/0) isn't settled, and came out 0.09 eV above the valence-band top and 1.05 eV below the conduction-band bottom. (0/−1) isn't settled, and came out 0.49 eV above the valence-band top and 0.65 eV below the conduction-band bottom. (−1/−2) isn't settled, and came out 0.93 eV above the valence-band top and 0.21 eV below the conduction-band bottom.", "Counting from the valence-band top, the study from r²SCAN+rVV10's energies, in HSE06's gap of 1.2 eV, has (+1/0) at 0.43 eV; (0/−1) at 0.72 eV. That puts (+1/0) 0.76 eV and (0/−1) 0.47 eV below HSE06's conduction-band bottom.", "At a charge of −2, with four unpaired electrons and 45% of the atoms' spin on one Fe, it has 6 Te at 2.68 to 2.75 Å, where Mo had 6 Te at 2.71 Å. At a charge of −1, with three unpaired electrons and 42% of the atoms' spin on one Fe, it has 6 Te at 2.70 to 2.76 Å, where Mo had 6 Te at 2.71 Å. At a charge of 0, with two unpaired electrons and 46% of the atoms' spin on one Fe, it has 6 Te at 2.73 Å, where Mo had 6 Te at 2.71 Å. At a charge of +1, with one unpaired electron and 44% of the atoms' spin on one Fe, it has 6 Te at 2.69 to 2.73 Å, where Mo had 6 Te at 2.71 Å. At a charge of +2, it has 6 Te at 2.70 to 2.73 Å, where Mo had 6 Te at 2.71 Å.", "The defect's own relaxation in DD-RSH-CAM gained 3.21 eV at +2, 0.39 eV at +1, 0.57 eV at 0, 0.63 eV at −1 and 0.17 eV at −2.", "The following capture's numbers are only for information, and aren't settled, since its level isn't. At a charge of 0 the defect can capture an electron from the conduction-band bottom, which frees 0.65 eV. The atoms then move, by 2.9 amu^½ Å in mass-weighted distance, and give 0.05 eV to phonons, so the emission peaks at 0.60 eV. They relax too little within the cell for the phonons' energy to be told from noise, but by a classical estimate the band is 0.12 eV wide at half its height at 300 K. As it came, that energy is 18 meV, for a Huang–Rhys factor of 2.9, which is only for information. The two states' parabolas cross 1.7 eV up, which is the classical barrier to capture without light. Any error in DD-RSH-CAM's gap passes into these energies.", "Each layer's mean position in its plane was held, since in a supercell one defect can make whole layers slide, as it couldn't in a large crystal. Where Fe has a partly filled d or f shell, its levels are less sure, since its starting structures and spins come from semilocal functionals, and a hybrid too can misplace such a shell. That near the valence-band top, and at so high a charge, (+2/+1) may not lie in the gap at all, given the error of the correction for the cell's size. That near the conduction-band bottom, and at so high a charge, (−1/−2) may not lie in the gap at all, given the error of the correction for the cell's size."]}, "run_times": ["HSE06 single point, with a search for lower states, in our DFT code (54 atoms): 1,534 s on 8 vCPUs (Intel Xeon).", "HSE06 relaxation, with a search for lower states, in our DFT code, 12 runs (54 atoms): 498 to 11,570 s each on 8 vCPUs (AMD EPYC, Intel Xeon).", "HSE06 band edges of the host in our DFT code, 2 runs (6 atoms): 13 to 50 s each on 16 vCPUs (Intel Xeon).", "HSE06 relaxation of the host's own cell in our DFT code (6 atoms): 12 s on 8 vCPUs (AMD EPYC).", "DD-RSH-CAM single point, with a search for lower states, in our DFT code, 2 runs (54 atoms): 1,806 to 3,999 s each on 8 vCPUs (Intel Xeon).", "DD-RSH-CAM relaxation, with a search for lower states, in our DFT code, 13 runs (54 atoms): 585 to 24,082 s each on 8 vCPUs (AMD EPYC, Intel Xeon).", "DD-RSH-CAM band edges of the host in our DFT code, 2 runs (6 atoms): 21 to 59 s each on 16 vCPUs (Intel Xeon).", "DD-RSH-CAM relaxation of the host's own cell in our DFT code (6 atoms): 12 s on 8 vCPUs (AMD EPYC).", "HSE06 single point, with a search for lower states, in our DFT code (54 atoms): 29 s on one H100.", "HSE06 single point of a reference in our DFT code, 2 runs (1 atoms): 22 to 43 s each on 8 vCPUs (AMD EPYC).", "r²SCAN+rVV10 single point, with a search for lower states, in our DFT code, 4 runs (54 atoms): 151 to 253 s each on 8 vCPUs (AMD EPYC, Intel Xeon).", "r²SCAN+rVV10 single point of a reference in our DFT code, 2 runs (1 atoms): 4 to 8 s each on 8 vCPUs (AMD EPYC)."]}